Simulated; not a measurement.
{"formula": "K2DyTmS4", "space_group": "P2/m", "property": "effective masses", "method": {"name": "r²SCAN+rVV10 without spin–orbit coupling or phonons, as the bare bands' conductivity masses, averaged over each edge's carriers at 300 K", "program": "Our DFT code and BoltzTraP2 26.3.1", "known_error": "We have no test with 4f electrons in the core, and in our tests against HSE06 with spin–orbit coupling, r²SCAN's mean masses were 8% off for the electrons of 12 semiconductors and 13% off for the holes of nine, which were mostly too light."}, "notes": ["A carrier's mass is the harmonic mean over directions.", "The distance to the next band is the least at one k-point, among the states within 0.1 eV of the edge.", "Real 4f levels, which are left out, can lie within the gap, and then take the place of a band edge.", "Spin–orbit coupling splits a degenerate valence top, and can make the holes' density-of-states mass lighter.", "Coordinates of k are in the reciprocal axes of the conventional cell.", "The remaining notes are on the crystal's structure and ground state.", "Dy and Tm are calculated as trivalent, with their 4f electrons held in the core, so those moments and levels are left out. Their PAW files are pslibrary's, regenerated with an added f projector that was set by agreement with VASP.", "Tm's empty 4f level may really lie below the conduction band, and narrow the gap.", "The gap in r²SCAN+rVV10 is usually too narrow, unless a real 4f level lies inside it."], "structure": {"cell": {"a": 6.906, "b": 3.987, "c": 7.618, "beta": 107.59}, "sites": [["K", "1a", 0, 0, 0], ["K", "1e", 0.5, 0.5, 0], ["Dy", "1f", 0, 0.5, 0.5], ["Tm", "1g", 0.5, 0, 0.5], ["S", "2m", 0.2376, 0, 0.7035], ["S", "2n", 0.269, 0.5, 0.2979]], "relaxed_in": "r²SCAN+rVV10", "starting_structure": "a calculated one from the Alexandria database"}, "values": {"electron_mass_mₑ": 0.56, "electron_masses_by_direction_mₑ": {"along b": 0.5, "at 3° from a": 0.51, "at 3° from the normal to the ab plane": 0.73}, "electron_density_of_states_mass_mₑ": 1.2, "effective_density_of_conduction_states_at_300_K_per_cm3": 3.2e+19, "conduction_bottom_at": "zone-boundary point k = (0.5, 0.5, −0.5)", "distance_to_the_next_conduction_band_eV": 0.01, "hole_mass_mₑ": 0.85, "hole_masses_by_direction_mₑ": {"along b": 0.61, "along a": 0.61, "normal to the ab plane": 3.8}, "hole_density_of_states_mass_mₑ": 1.6, "effective_density_of_valence_states_at_300_K_per_cm3": 5.3e+19, "valence_top_at": "Γ", "distance_to_the_next_valence_band_eV": 0.0}, "ground_state": {"method": "r²SCAN+rVV10", "program": "our DFT code", "energy_above_hull_meV_per_atom": 1, "magnetic_order_without_4f_moments": "none"}, "notes_on_the_results": {"notes": ["The conduction band comes within 0.02 eV of its bottom at Γ too.", "Two bands meet at the valence top, to within 5 meV."]}, "run_times": {"this_property": ["Our DFT code, r²SCAN+rVV10 single point with band energies (8 atoms, 50 k-points, bands at 80 k-points): 8 s on 4 vCPUs (AMD EPYC).", "Our DFT code, r²SCAN+rVV10 single point with band energies, 4 runs (8 atoms, 50 k-points): from 8 s (bands at 296 k-points) to 39 s (bands at 320 k-points) on 16 vCPUs (Intel Xeon), summing to 71 s.", "BoltzTraP2, band interpolation and Boltzmann transport (8 atoms, 5 bands, 597 irreducible k-points): 5 s on 4 vCPUs (AMD EPYC).", "Together these used 20 vCPU-minutes."]}}